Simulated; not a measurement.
{"formula": "BaIrPd2Ga4", "space_group": "R-3m", "property": "optical response and colour of a metal", "method": {"name": "r²SCAN", "program": "dft", "known_error": "In our tests on 21 metals, its reflectance near 633 nm missed the measured one by 4 percentage points in the median, but by 19 to 28 in copper, TiN and AuAl₂, and in an earlier test by 38 in VN."}, "notes": ["The spectrum is that of independent particles, without local fields or spin–orbit coupling. The free electrons' damping isn't calculated, but taken as 0.1 eV. The transitions between bands are smeared by 0.1 eV, and their lifetimes, which would smooth peaks and dips, are left out.", "A reflectance is a flat surface's at normal incidence, and the colour is that of its mirror reflection in daylight. They and ε are means over polarisations. The film is free-standing and has that mean ε, and the sunlight is AM1.5G. The sphere is far smaller than the wavelength, and a value for a range is a mean over photon energy. The dip is the lowest clear local minimum from 390 to 750 nm, and its place is only rough.", "The lowest plasmon is taken as the first energy at which ε₁ rises through zero with an ε₂ under 2, or under 5 if that zero is sharp. The strongest peak of energy loss can lie far higher. Over 8 eV ε₁ often grazes zero, so the plasmon can be many eV wide, and another zero could have counted. Its energy hasn't been tested against measurement."], "values": {"unscreened_plasma_energy_of_free_electrons_eV": 4.5, "least_unscreened_plasma_energy_over_polarisations_eV": 2.41, "polarisation_of_plasmon_and_onset": "across c", "lowest_plasmon_eV": 12.49, "interband_onset_eV": null, "reflectance_percent": {"450 nm": 33, "550 nm": 51, "633 nm": 55, "650 nm": 55}, "permittivity_at_633_nm": {"ε1": -1.6, "ε2": 14}, "dip_in_reflectance": {"wavelength_nm": 430, "reflectance_percent": 29}, "interband_ε2": {"0.5 eV": 19, "0.75 eV": 22, "1 eV": 24, "1.25 eV": 23, "1.5 eV": 18, "2 eV": 13, "3 eV": 7.8, "5 eV": 7.4}, "plasmonic_quality_−ε1/ε2_at_633_nm": 0.12, "colour_CIELAB": {"L*": 77, "a*": -2, "b*": 17, "C*": 18}, "sunlight_absorbed_by_an_opaque_piece_percent": 46, "daylight_through_a_10_nm_film_percent": 36, "width_of_hyperbolic_range_eV": 0.0, "absorption_of_a_small_sphere_in_water_um2_per_um3": {"400 to 700 nm": 22, "700 to 1350 nm": 5.8}, "mean_interband_ε2_from_800_to_2500_nm": 21}, "structure": {"cell": {"a": 4.268, "c": 29.545}, "sites": [["Ba", "3a", 0, 0, 0], ["Ir", "3b", 0, 0, 0.5], ["Pd", "6c", 0, 0, 0.2268], ["Ga", "6c", 0, 0, 0.1364], ["Ga", "6c", 0, 0, 0.411]], "relaxed_in": "r²SCAN", "starting_structure": "a calculated one from the Alexandria database"}, "ground_state": {"method": "r²SCAN", "program": "dft", "energy_above_hull_meV_per_atom": 81, "magnetic_order": "none"}, "notes_on_the_results": {"notes": ["The free electrons' plasma energy is 4.50 eV (5.2 across c and 2.4 along c). The plasmon is given for light polarised across c, where the crystal conducts best. That polarisation's ε₁ first rises through zero at 2.76 eV, but with an ε₂ of 6.1 that is too damped to count as a plasmon. The lowest zero that is sharp, or has little loss, is the plasmon at 12.49 eV.", "Up to 8 eV, the mean ε₂ of the transitions between bands has local peaks of 24 at 0.9 eV and 11 at 3.2 eV. For light polarised across c, the ε₂ of the transitions between bands is already over 1 at 0.3 eV, the lowest energy that is looked at, so no onset is given. A clear window, in which it stays under 1 just above the plasmon, is looked for only where the plasmon lies under 5 eV.", "At 633 nm, by axis, ε is −7.2 + 13i across c and 9.5 + 15i along c. Depending on the polarisation, it reflects 60% across c and 44% along c, a contrast of 17 points by the unrounded values.", "Between 0.5 and 5 eV, a small sphere of it in water absorbs with its most prominent peak at 2.68 eV, where its cross-section for each volume is 34 μm² per μm³ and ε is −1.1 + 6.6i for the polarisation that absorbs most. By 5 eV that cross-section has risen further, to 54. The sphere's plasmon needs ε₁ near −3.5 and a small ε₂.", "From 0.61 eV to 2.76 eV, ε₁ is negative for one polarisation and positive for another, and that is the widest of several such stretches. But to count as hyperbolic it has to be larger in size than ε₂ in both, and no such range is 0.05 eV wide. Within that stretch it comes nearest at 0.74 eV, where ε is −22 + 33i across c and 9.1 + 13i along c."]}, "run_times": {"this_property": ["r²SCAN single point with independent-particle optics (8 atoms, 400 k-points, 125 bands, k·p interpolation between the k-points): 61 s on 4 vCPUs (AMD EPYC)."]}}